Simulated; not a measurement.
{"formula": "Sr3CaO4", "space_group": "Pm-3m", "property": "effective masses", "method": {"name": "r²SCAN without spin–orbit coupling or phonons, as the bare bands' conductivity masses, averaged over each edge's carriers at 300 K", "program": "The DFT code and BoltzTraP2 26.3.1", "known_error": "In our tests against HSE06 with spin–orbit coupling, r²SCAN's mean masses were 8% off for the electrons of 12 semiconductors and 13% off for the holes of nine, which were mostly too light."}, "notes": ["The distance to the next band is the least at one k-point, among the states within 0.1 eV of the edge.", "The remaining notes are on the crystal's structure and ground state.", "The gap in r²SCAN is typically 20 to 30% too narrow, by our tests."], "caution": "The crystal's structure or ground state is in some doubt; see the notes after the results.", "values": {"electron_mass_mₑ": 0.54, "electron_density_of_states_mass_mₑ": 1.3, "effective_density_of_conduction_states_at_300_K_per_cm3": 3.5e+19, "conduction_bottom_at": "Γ", "distance_to_the_next_conduction_band_eV": 0.0, "hole_mass_mₑ": 1.4, "hole_density_of_states_mass_mₑ": 4.6, "effective_density_of_valence_states_at_300_K_per_cm3": 2.5e+20, "valence_top_at": "Γ", "distance_to_the_next_valence_band_eV": 0.0}, "structure": {"cell": {"a": 5.082}, "sites": [["Sr", "3c", 0, 0.5, 0.5], ["Ca", "1a", 0, 0, 0], ["O", "1b", 0.5, 0.5, 0.5], ["O", "3d", 0.5, 0, 0]], "relaxed_in": "r²SCAN", "starting_structure": "a calculated one from the Materials Project"}, "ground_state": {"method": "r²SCAN", "program": "dft", "energy_above_hull_meV_per_atom": 37, "magnetic_order": "none"}, "notes_on_the_results": {"notes": ["Three bands meet at the conduction bottom.", "Three bands meet at the valence top.", "The remaining notes are on the crystal's structure and ground state.", "Another structure of this formula, one from Alexandria in space group Cmmm, lies 11 meV per atom below the crystal."]}, "run_times": {"this_property": ["r²SCAN single point with band energies, 4 runs (8 atoms, 5×5×5 k-mesh): from 3 s (bands at 1 k-point) to 12 s (bands at 116 k-points) on 4 vCPUs (AMD EPYC), summing to 28 s.", "r²SCAN single point with band energies, 3 runs (8 atoms, 5×5×5 k-mesh): from 3 s (bands at 248 k-points) to 4 s (bands at 320 k-points) on 16 vCPUs (AMD EPYC), summing to 11 s.", "BoltzTraP2, band interpolation and Boltzmann transport (8 atoms, 12 bands, 498 irreducible k-points): 18 s on 4 vCPUs (Intel Xeon).", "Together these used 6.0 vCPU-minutes."]}}